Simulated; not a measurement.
{"formula": "TiO2", "space_group": "Pbca", "property": "point defect", "of": {"defect": "Ta on Ti's site"}, "method": {"name": "HSE06 supercell at one k-point, with the atoms held where r²SCAN left them after a search in PBEsol, and corrected for its size", "program": "VASP 6.6.1, with our DFT code for the band gap and the permittivities, and pydefect 0.10.1 for the correction", "known_error": "Twenty donors' levels were 0.13 eV from measured ones on average, but the eight deeper than 0.1 eV were 0.3 off and the worst 1.2."}, "notes": ["Charges from +1 to −1 were calculated, in a supercell of 96 atoms whose images lie 10.7 Å apart. There, at one mean-value k-point, away from Γ, VASP relaxed eight defect structures with PBEsol, and then, with r²SCAN, the best at each charge that the defect held. A relaxation stops, often at its first step in the second functional, once it is predicted to gain under 4 meV more in the first or 8 meV in the second, and that gain is counted. One that runs out of steps may have up to 50 meV left. The size correction (after Kumagai and Oba) uses a static permittivity of 51 to 78 by axis.", "Only the nearest neighbours are listed, so longer bonds may be left out.", "In such a compound of Ti, HSE06's gap may be too wide as well as too narrow, and the levels' depths err with it.", "The remaining notes are on the crystal's structure and ground state.", "The gap in r²SCAN is typically 20 to 30% too narrow, by our tests."], "caution": "Some of these results are doubtful; see the notes after them.", "values": {"host_band_gap_eV": 3.87, "stable_charges": [1, 0], "further_charges_may_be_stable": true, "transition_levels": [{"charges": "+1/0", "above_valence_band_eV": null, "below_conduction_band_eV": null}]}, "structure": {"cell": {"a": 5.135, "b": 9.189, "c": 5.454}, "sites": [["Ti", "8c", 0.1382, 0.129, 0.0944], ["O", "8c", 0.0353, 0.7302, 0.11], ["O", "8c", 0.1829, 0.5103, 0.3511]], "relaxed_in": "r²SCAN", "starting_structure": "a measured one from the Crystallography Open Database"}, "ground_state": {"method": "r²SCAN", "program": "our DFT code", "energy_above_hull_meV_per_atom": 0, "magnetic_order": "none"}, "notes_on_the_results": {"notes": ["VASP then ran HSE06 on two of the defect's structures and on the perfect cell, with the atoms held. Those are the states that were stable in r²SCAN or might become so, and the hybrid hasn't tested any other charge. The valence-band top is the perfect cell's highest level, moved by r²SCAN's step from its k-point to the true top, and the gap of 3.9 eV is HSE06's by our DFT code.", "A carrier is widely spread in the hybrid. In so small a cell its exchange with itself and the size correction then make its level too deep, so that isn't settled.", "As the Fermi level rises through the gap, the defect's charge goes from +1 to 0. (+1/0) isn't settled, and came out 3.80 eV above the valence-band top and 0.07 eV below the conduction-band bottom. No negative state was found to be stable in the gap (but no starting structure put a second electron into the first one's distortion).", "Counting from the valence-band top, the study from r²SCAN's energies, in the same gap, has (+1/0) at 3.82 eV. That study's energy at a charge of 0 isn't plain r²SCAN's, whose self-interaction tends to spread a carrier. The trapped electron's energy is taken from its orbital, as calculated in the same structure without that carrier. Not all of that study's levels are settled.", "At a charge of +1, it has 6 O at 1.91 to 2.03 Å, where Ti had 6 O at 1.86 to 2.06 Å. At a charge of 0, with one unpaired electron and 46% of the atoms' spin on one Ti, it has 6 O at 1.91 to 2.04 Å, where Ti had 6 O at 1.86 to 2.06 Å.", "At a charge of 0 a carrier has a wide orbital, which in so small a cell gains up to 0.13 eV too much by exchange with itself, so it may be bound that much less.", "Where Ta has a partly filled d or f shell, its levels are less sure, since its structures and spins are r²SCAN's, and a hybrid too can misplace such a shell. At a charge of −1 the extra electrons spread widely from each of the search's usual starting structures that settled in PBEsol, whose conduction band lies too low. So four distorted starting structures were relaxed again at a k-point where that band lies 0.29 eV higher. None gave a settled structure with those electrons localised in the gap. A DX centre isn't ruled out.", "Another form of this crystal is 5 meV per atom lower, so this one may be unstable to a distortion that this supercell can't hold."]}, "run_times": {"this_property": ["Our DFT code, r²SCAN single point (24 atoms, 36 k-points): 10 s on 4 vCPUs (AMD EPYC).", "Our DFT code, HSE06 single point with band energies (24 atoms, 54 k-points, bands at 1 k-point): 77 s on 16 vCPUs (AMD EPYC).", "Our DFT code, r²SCAN single point with band energies (24 atoms, 72 k-points, bands at 4 k-points): 15 s on 4 vCPUs (AMD EPYC).", "Our DFT code, r²SCAN DFPT Γ-point phonons, permittivity and Born charges with their ground state (24 atoms, 72 k-points, further k-points of its own for the field's response): 79 s on 16 vCPUs (AMD EPYC).", "pydefect, finite-size charge corrections, 15 runs: 2 to 4 s each on 4 vCPUs, summing to 38 s.", "Its runs, timed or not, include those on the perfect crystal, and the semilocal search for the defect's structures."]}}